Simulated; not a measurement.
{"formula": "YAgTe2", "space_group": "P2_1/c", "property": "Bader charges", "method": {"name": "r²SCAN+rVV10, with Bader's analysis of the density", "program": "our DFT code", "known_error": "In our tests on over 100 crystals, our DFT code's and VASP's mean charges of an element differed by 0.01 e in the median, and by about 0.3 e at most, in perchlorates, where our DFT code's match a calculation with all the electrons."}, "notes": ["Sites are numbered by element in the order of the structure's list, and are given only where an element's atoms differ by 0.05 e or more.", "A Bader charge is not an oxidation state: in a salt it's usually smaller, and in an alloy it also counts how the atoms share the space.", "Our own script averages the atoms' charges, and gives any maximum of the density on a bond between two like atoms of a non-metal or metalloid to those atoms.", "The values leave out spin–orbit coupling.", "The remaining notes are on the crystal's structure and ground state.", "r²SCAN+rVV10 puts Cu's and Ag's filled d levels too high, so such a compound's gap is typically 0.6 to 1.1 eV too narrow, and can close.", "With spin–orbit coupling a gap in r²SCAN+rVV10 is usually too narrow, so it needn't be nearer the real one than the gap without."], "structure": {"cell": {"a": 9.191, "b": 6.198, "c": 8.689, "beta": 91.95}, "sites": [["Ag", "4e", 0.0939, 0.0438, 0.3773], ["Y", "4e", 0.3764, 0.7369, 0.3682], ["Te", "4e", 0.1482, 0.7016, 0.6091], ["Te", "4e", 0.3825, 0.2412, 0.3722]], "relaxed_in": "r²SCAN+rVV10", "starting_structure": "a calculated one from the Open Quantum Materials Database"}, "values": {"mean_charges_e": {"Ag": 0.16, "Y": 1.84, "Te": -1.0}, "charges_of_unlike_sites_e": {"Te1": -0.81, "Te2": -1.18}, "mean_basin_volumes_Å3": {"Ag": 23.9, "Y": 16.3, "Te": 41.8}}, "ground_state": {"method": "r²SCAN+rVV10", "program": "our DFT code", "energy_above_hull_meV_per_atom": 56, "magnetic_order": "none"}, "notes_on_the_results": {"notes": ["The remaining notes are on the crystal's structure and ground state.", "Another structure of this formula, one from the Materials Project in space group P-42_1m, lies 54 meV per atom below the crystal."]}, "run_times": {"this_property": ["Our DFT code, r²SCAN+rVV10 single point with Bader charges (16 atoms, 72 k-points): 30 s on 16 vCPUs (Intel Xeon)."]}}